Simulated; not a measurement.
{"material": "amorphous Mg₂Y₂O₅ on monolayer WSe₂", "family": "amorphous insulators on monolayer channels", "design": {"channel": "WSe2", "host": "Mg", "guest": "Y", "share": 0.5, "nitrogen": 0}, "what": "one periodic stack of partly crystallised Mg₂Y₂O₅ and monolayer WSe₂, with two interfaces", "formula": "Mg30W12Y30H8O79Se24", "method": "A stack is periodic, with one perfect trigonal prismatic sheet of 12 formula units between the two faces of a film of the insulator. The film was melted and quenched alone by the learned potential PET-MAD, with every mass set to 25 u, and four hydrogens on each face, which extra anions balance (two H₂O in an oxide). Restraints kept it within 21 Å, the anions apart, and each hydrogen on an anion near its face. That potential, with D3's dispersion, laid the sheet on the film and set the stack's height. Then r²SCAN+rVV10 relaxed its atoms for up to about eight steps at Γ, and r²SCAN at one other k-point lined up the sheet and the film's middle by the potentials at their atoms. The insulator's edges are medians over 6 cells of the glass alone, which PET-MAD quenched and r²SCAN relaxed. They are from PBE0 with 1/ε∞ of exact exchange, in one snapshot of PET-MAD's zero-point and 300 K vibrations. The sheet is cut from the 2H crystal, as r²SCAN+rVV10 relaxes that. Its edges are the free sheet's in HSE06, each moved as spin–orbit coupling moves r²SCAN's. The code is our DFT code, but for the crystal, the spin–orbit shifts and the glass's ε∞, which are VASP's.", "check_against_measurements": {"summary": "This method failed its check, against 20 barriers for holes by photoemission on MoS₂ and WS₂ of one or more layers. A change of insulator was 1.31 eV off (root mean square), where 0.5 was allowed and predicting no change gives 1.28. The values were 1.0 eV off, and the worst, one each of TiO₂ and ZnO, 2.5 eV. Three changes of channel on silica were 0.95 eV off, against 0.57. Six conduction edges by internal photoemission were from 0.4 eV too low to 1.4 eV too high. These figures are from before hydrogen was tethered to the anions in the melt. The channel's gap, which the barrier for electrons subtracts, is unchecked, as are the density, the permittivity and the bonds.", "properties": {}}, "caveats": ["The barriers rest on the dipoles of the film's faces, which the potential and the assumed amount of hydrogen set, and the standard errors leave that out. The potential feels no long-range field, and nothing keeps a film unpolarised. So a stack's barriers are for the film's middle, between faces whose own can differ by 2 eV. An insulator that is grown on a sheet may meet it quite differently, and its screening of the sheet's gap isn't included.", "A stack has a gap if r²SCAN gives it over 0.3 eV at its one k-point. The others are averaged in, and the mean is unsound if they are the majority.", "By our own rule, a cell is partly crystallised if its cations' strongest Bragg peak is over half a perfect crystal's. Glassy ones have 0.15 to 0.4 of it, and some lie between.", "The hybrid's gaps of these glasses can miss those of real films by about 2 eV either way. Silica's is 9.9 eV against a measured 8.9 (Afanas'ev and Stesmans, 2000).", "The quick quench leaves defects in some films, such as molecules of water, or silicon with under four anions."], "this_stack": {"electron_barrier_ev": 2.629, "hole_barrier_ev": 1.28, "r2scan_gap_at_one_k_point_ev": 1.617}, "mean_of_all_stacks": {"electron_barrier_ev": 2.53, "hole_barrier_ev": 1.376, "percent_with_a_gap": 100.0}, "partly_crystallised": true, "strongest_bragg_peak_of_the_cations": 0.539, "closest_pair_across_without_hydrogen": {"atoms": "Se–O", "angstrom": 2.93}, "hydrogens_on_no_anion": 0, "oxygens_with_two_or_more_hydrogens": 0, "quench_ps": 14.4, "structure_from_learned_potential": {"lattice_angstrom": [[11.424, 0.0, 0.0], [-5.712, 9.894, 0.0], [0.0, 0.0, 25.949]], "sites_fractional": [["W", 0.1624, 0.6617, 0.0584], ["Se", 0.8239, 0.3242, 0.9952], ["Se", 0.8276, 0.3273, 0.1227], ["W", 0.325, 0.9928, 0.0601], ["Se", 0.9939, 0.6605, 0.9957], ["Se", 0.9938, 0.6601, 0.1216], ["W", 0.1603, 0.1608, 0.0587], ["Se", 0.8282, 0.8279, 0.9937], ["Se", 0.8266, 0.827, 0.1224], ["W", 0.3294, 0.4941, 0.0582], ["Se", 0.9948, 0.1601, 0.9935], ["Se", 0.9932, 0.1605, 0.1225], ["W", 0.4927, 0.8262, 0.0584], ["Se", 0.1624, 0.4937, 0.9946], ["Se", 0.1598, 0.4927, 0.1212], ["W", 0.4931, 0.3293, 0.0595], ["Se", 0.1614, 0.9946, 0.9949], ["Se", 0.1586, 0.9939, 0.1236], ["W", 0.6616, 0.6609, 0.0576], ["Se", 0.3271, 0.3269, 0.9943], ["Se", 0.3262, 0.3282, 0.1233], ["W", 0.8289, 0.9941, 0.058], ["Se", 0.4941, 0.6608, 0.9936], ["Se", 0.4967, 0.6612, 0.1215], ["W", 0.6592, 0.1602, 0.0595], ["Se", 0.3271, 0.8294, 0.9948], ["Se", 0.3274, 0.8259, 0.1235], ["W", 0.8249, 0.4923, 0.0584], ["Se", 0.4904, 0.1604, 0.9975], ["Se", 0.4933, 0.1615, 0.1235], ["W", 0.9939, 0.8289, 0.0585], ["Se", 0.6591, 0.4924, 0.9941], ["Se", 0.6615, 0.4957, 0.123], ["W", 0.9927, 0.3249, 0.0578], ["Se", 0.6598, 0.994, 0.9951], ["Se", 0.6613, 0.9929, 0.1219], ["Y", 0.3822, 0.6933, 0.3658], ["O", 0.5312, 0.6189, 0.6345], ["O", 0.7365, 0.1994, 0.4316], ["Y", 0.9407, 0.3502, 0.7408], ["Mg", 0.3345, 0.9769, 0.408], ["O", 0.6193, 0.4187, 0.6972], ["O", 0.9146, 0.5263, 0.7288], ["O", 0.4067, 0.7938, 0.5314], ["O", 0.8303, 0.6277, 0.4495], ["Mg", 0.3245, 0.3406, 0.806], ["O", 0.4388, 0.0774, 0.351], ["O", 0.0938, 0.6561, 0.8264], ["O", 0.7182, 0.5254, 0.578], ["Mg", 0.4393, 0.2686, 0.4631], ["O", 0.2157, 0.2813, 0.627], ["Y", 0.6349, 0.9757, 0.4183], ["Mg", 0.066, 0.1955, 0.6881], ["O", 0.9758, 0.7969, 0.8898], ["O", 0.5371, 0.4714, 0.2946], ["Mg", 0.866, 0.4855, 0.312], ["Mg", 0.4473, 0.7887, 0.2527], ["O", 0.0166, 0.2206, 0.5291], ["O", 0.7743, 0.5491, 0.8592], ["O", 0.7273, 0.3045, 0.3297], ["Y", 0.9311, 0.0087, 0.5834], ["O", 0.7637, 0.256, 0.6916], ["O", 0.1227, 0.9081, 0.2932], ["O", 0.0966, 0.3993, 0.6822], ["O", 0.4532, 0.1249, 0.2588], ["O", 0.4408, 0.2101, 0.5896], ["O", 0.9112, 0.1508, 0.6321], ["Y", 0.2258, 0.7103, 0.5869], ["Mg", 0.5494, 0.3787, 0.5547], ["O", 0.0259, 0.9835, 0.6578], ["O", 0.146, 0.0699, 0.5521], ["O", 0.6262, 0.065, 0.5609], ["Y", 0.8445, 0.8763, 0.7158], ["O", 0.2004, 0.2026, 0.859], ["Y", 0.3901, 0.5746, 0.5118], ["O", 0.0183, 0.271, 0.4061], ["Mg", 0.6016, 0.1145, 0.3061], ["Y", 0.4486, 0.2718, 0.3303], ["O", 0.8987, 0.1195, 0.7397], ["O", 0.3878, 0.3755, 0.5114], ["Y", 0.252, 0.1022, 0.6318], ["O", 0.9202, 0.4451, 0.4876], ["Mg", 0.7006, 0.6924, 0.5927], ["Y", 0.7956, 0.4612, 0.6503], ["O", 0.1321, 0.8381, 0.717], ["Mg", 0.4333, 0.2973, 0.7227], ["O", 0.3697, 0.7617, 0.8769], ["Y", 0.1766, 0.5315, 0.864], ["O", 0.3572, 0.6088, 0.2225], ["O", 0.8526, 0.6373, 0.3404], ["Y", 0.4638, 0.6734, 0.7823], ["O", 0.83, 0.3343, 0.5912], ["Mg", 0.3071, 0.9501, 0.2956], ["O", 0.8475, 0.8581, 0.3095], ["O", 0.4277, 0.4973, 0.7299], ["O", 0.2556, 0.5791, 0.4456], ["Y", 0.3214, 0.5053, 0.6588], ["Mg", 0.6192, 0.5907, 0.6962], ["O", 0.4152, 0.8653, 0.4217], ["O", 0.0089, 0.6324, 0.6125], ["Mg", 0.1876, 0.3272, 0.3702], ["Y", 0.834, 0.2756, 0.8691], ["O", 0.1343, 0.7507, 0.5104], ["O", 0.9029, 0.811, 0.5373], ["O", 0.7429, 0.278, 0.7965], ["O", 0.9794, 0.4672, 0.9049], ["Y", 0.011, 0.1371, 0.8141], ["O", 0.3432, 0.804, 0.3067], ["O", 0.5943, 0.1491, 0.8864], ["O", 0.3292, 0.5037, 0.8298], ["O", 0.7297, 0.6608, 0.7649], ["O", 0.5387, 0.3759, 0.4018], ["Mg", 0.2133, 0.2647, 0.5487], ["O", 0.6112, 0.2977, 0.498], ["Mg", 0.7248, 0.1397, 0.63], ["O", 0.2811, 0.9215, 0.6104], ["O", 0.302, 0.7375, 0.7566], ["Y", 0.7701, 0.238, 0.5148], ["O", 0.0219, 0.3416, 0.8202], ["O", 0.8115, 0.7081, 0.6618], ["Mg", 0.8487, 0.2478, 0.3686], ["Y", 0.4329, 0.048, 0.5483], ["Mg", 0.4941, 0.1542, 0.8202], ["O", 0.9275, 0.5943, 0.2494], ["Y", 0.6795, 0.0634, 0.742], ["Y", 0.5919, 0.9297, 0.8744], ["O", 0.6131, 0.9749, 0.2488], ["O", 0.4933, 0.3193, 0.796], ["Mg", 0.7151, 0.9152, 0.2982], ["Mg", 0.6129, 0.8856, 0.5432], ["Y", 0.6669, 0.6467, 0.3426], ["O", 0.2969, 0.4908, 0.3362], ["Mg", 0.1863, 0.0232, 0.7557], ["O", 0.6036, 0.7014, 0.5225], ["O", 0.7163, 0.8801, 0.6037], ["O", 0.9742, 0.9729, 0.4382], ["O", 0.2919, 0.0337, 0.8193], ["O", 0.1899, 0.2056, 0.749], ["Mg", 0.9447, 0.7611, 0.2796], ["O", 0.5197, 0.9866, 0.8024], ["Y", 0.9066, 0.605, 0.5322], ["Mg", 0.283, 0.7531, 0.4725], ["Y", 0.3528, 0.9015, 0.6918], ["Mg", 0.9809, 0.674, 0.3974], ["O", 0.567, 0.9929, 0.6704], ["Mg", 0.0541, 0.4513, 0.4374], ["O", 0.7275, 0.0555, 0.3438], ["Mg", 0.0101, 0.7851, 0.655], ["Mg", 0.4141, 0.5327, 0.2768], ["O", 0.5469, 0.729, 0.2998], ["Y", 0.0258, 0.3493, 0.5999], ["O", 0.3513, 0.7214, 0.6517], ["O", 0.6371, 0.8354, 0.7258], ["Mg", 0.5604, 0.8121, 0.654], ["Mg", 0.9545, 0.1266, 0.4616], ["O", 0.6247, 0.7776, 0.8434], ["O", 0.232, 0.1893, 0.3559], ["O", 0.2329, 0.5118, 0.572], ["O", 0.3506, 0.1025, 0.7045], ["Y", 0.2917, 0.8482, 0.8248], ["O", 0.7594, 0.9865, 0.4856], ["O", 0.133, 0.8625, 0.4051], ["O", 0.6143, 0.7601, 0.404], ["O", 0.9618, 0.9302, 0.7885], ["Y", 0.8053, 0.7673, 0.8359], ["Y", 0.7111, 0.4533, 0.7749], ["Y", 0.7688, 0.7854, 0.4682], ["Y", 0.1082, 0.928, 0.4898], ["Mg", 0.0925, 0.6704, 0.7501], ["O", 0.8152, 0.076, 0.8612], ["Y", 0.7364, 0.4017, 0.4223], ["O", 0.3368, 0.0664, 0.4734], ["O", 0.9568, 0.4885, 0.3813], ["Y", 0.0595, 0.9819, 0.3566], ["Mg", 0.9663, 0.6216, 0.8828], ["H", 0.6433, 0.0113, 0.2147], ["H", 0.2725, 0.5661, 0.2047], ["H", 0.462, 0.1447, 0.2225], ["H", 0.9576, 0.5831, 0.2163], ["H", 0.5616, 0.1622, 0.919], ["H", 0.0539, 0.8841, 0.8947], ["H", 0.705, 0.5018, 0.8847], ["H", 0.2307, 0.1363, 0.8547]]}, "structure_after_r2scan": {"lattice_angstrom": [[11.424, 0.0, 0.0], [-5.712, 9.894, 0.0], [0.0, 0.0, 25.949]], "sites_fractional": [["W", 0.1523, 0.6481, 0.0589], ["Se", 0.8157, 0.3127, 0.9943], ["Se", 0.8179, 0.3144, 0.1234], ["W", 0.3145, 0.9789, 0.0603], ["Se", 0.9843, 0.6482, 0.9957], ["Se", 0.9839, 0.6477, 0.1221], ["W", 0.1517, 0.149, 0.059], ["Se", 0.8185, 0.8152, 0.9933], ["Se", 0.817, 0.8151, 0.123], ["W", 0.319, 0.4814, 0.0592], ["Se", 0.9857, 0.1482, 0.9935], ["Se", 0.9833, 0.1477, 0.1227], ["W", 0.4818, 0.8127, 0.0586], ["Se", 0.1529, 0.4816, 0.9945], ["Se", 0.1499, 0.4796, 0.1226], ["W", 0.4831, 0.3166, 0.0598], ["Se", 0.1512, 0.9818, 0.9947], ["Se", 0.1488, 0.9814, 0.1242], ["W", 0.6523, 0.6492, 0.0579], ["Se", 0.3178, 0.3151, 0.9943], ["Se", 0.3169, 0.3153, 0.1243], ["W", 0.8185, 0.9809, 0.0579], ["Se", 0.4837, 0.6477, 0.9937], ["Se", 0.4873, 0.6485, 0.1225], ["W", 0.6505, 0.1486, 0.0593], ["Se", 0.3162, 0.8155, 0.9946], ["Se", 0.3173, 0.8131, 0.1244], ["W", 0.8162, 0.4792, 0.0586], ["Se", 0.4799, 0.1474, 0.9972], ["Se", 0.4836, 0.1485, 0.1235], ["W", 0.9837, 0.8163, 0.0588], ["Se", 0.6495, 0.4799, 0.9942], ["Se", 0.6521, 0.4833, 0.1233], ["W", 0.9833, 0.314, 0.058], ["Se", 0.6491, 0.9808, 0.9946], ["Se", 0.6512, 0.9804, 0.1217], ["Y", 0.3885, 0.6965, 0.3684], ["O", 0.5324, 0.6205, 0.6323], ["O", 0.7377, 0.2068, 0.4304], ["Y", 0.9441, 0.3516, 0.7391], ["Mg", 0.3365, 0.9813, 0.4087], ["O", 0.6242, 0.4223, 0.6966], ["O", 0.9181, 0.529, 0.7286], ["O", 0.4073, 0.7957, 0.5332], ["O", 0.8379, 0.6366, 0.4482], ["Mg", 0.3272, 0.3425, 0.8082], ["O", 0.4421, 0.0826, 0.3518], ["O", 0.0952, 0.6599, 0.8273], ["O", 0.7218, 0.5286, 0.5781], ["Mg", 0.4449, 0.2792, 0.4604], ["O", 0.2212, 0.2826, 0.627], ["Y", 0.6358, 0.9826, 0.419], ["Mg", 0.0685, 0.1953, 0.6878], ["O", 0.9773, 0.7989, 0.8915], ["O", 0.532, 0.4686, 0.2901], ["Mg", 0.8726, 0.4866, 0.3104], ["Mg", 0.4517, 0.7923, 0.2546], ["O", 0.0274, 0.2176, 0.5298], ["O", 0.7765, 0.5471, 0.8592], ["O", 0.7334, 0.3061, 0.3273], ["Y", 0.937, 0.0091, 0.5843], ["O", 0.7679, 0.2588, 0.6901], ["O", 0.1229, 0.9084, 0.2937], ["O", 0.0983, 0.3996, 0.681], ["O", 0.4535, 0.1234, 0.2589], ["O", 0.4449, 0.2103, 0.588], ["O", 0.9138, 0.1508, 0.6318], ["Y", 0.2258, 0.7107, 0.5889], ["Mg", 0.5511, 0.3828, 0.5541], ["O", 0.0321, 0.9884, 0.6601], ["O", 0.1533, 0.0653, 0.5546], ["O", 0.6236, 0.0693, 0.5576], ["Y", 0.8465, 0.8794, 0.717], ["O", 0.2005, 0.2068, 0.8617], ["Y", 0.3926, 0.5781, 0.5136], ["O", 0.0206, 0.2747, 0.4061], ["Mg", 0.6042, 0.1158, 0.3065], ["Y", 0.4474, 0.2728, 0.3279], ["O", 0.9008, 0.1215, 0.7402], ["O", 0.3902, 0.3792, 0.511], ["Y", 0.2587, 0.1051, 0.6337], ["O", 0.9253, 0.4521, 0.487], ["Mg", 0.7034, 0.6967, 0.5912], ["Y", 0.8009, 0.4641, 0.6489], ["O", 0.1373, 0.8414, 0.7196], ["Mg", 0.4377, 0.3055, 0.7232], ["O", 0.3732, 0.774, 0.881], ["Y", 0.18, 0.5355, 0.8615], ["O", 0.3488, 0.6132, 0.2216], ["O", 0.8452, 0.6285, 0.3401], ["Y", 0.4698, 0.6743, 0.7798], ["O", 0.8338, 0.3369, 0.5902], ["Mg", 0.3076, 0.9502, 0.2973], ["O", 0.8505, 0.858, 0.3121], ["O", 0.4312, 0.4976, 0.7283], ["O", 0.2593, 0.5818, 0.4463], ["Y", 0.322, 0.5058, 0.658], ["Mg", 0.6226, 0.5934, 0.694], ["O", 0.4159, 0.8691, 0.4233], ["O", 0.01, 0.6377, 0.6129], ["Mg", 0.1915, 0.332, 0.371], ["Y", 0.8367, 0.2823, 0.8676], ["O", 0.1412, 0.7607, 0.5121], ["O", 0.9037, 0.8149, 0.5359], ["O", 0.744, 0.2784, 0.7949], ["O", 0.9856, 0.4714, 0.9071], ["Y", 0.0119, 0.1397, 0.8146], ["O", 0.3503, 0.809, 0.3088], ["O", 0.5985, 0.1551, 0.8858], ["O", 0.3359, 0.5093, 0.8303], ["O", 0.7291, 0.663, 0.7651], ["O", 0.5448, 0.3917, 0.3971], ["Mg", 0.22, 0.2598, 0.5487], ["O", 0.6192, 0.3199, 0.494], ["Mg", 0.7263, 0.141, 0.6277], ["O", 0.2836, 0.9216, 0.6141], ["O", 0.3039, 0.7332, 0.7593], ["Y", 0.7625, 0.25, 0.5137], ["O", 0.0244, 0.347, 0.8195], ["O", 0.8154, 0.7147, 0.6621], ["Mg", 0.8509, 0.25, 0.3683], ["Y", 0.4235, 0.0396, 0.5485], ["Mg", 0.4962, 0.158, 0.8188], ["O", 0.9341, 0.5999, 0.2489], ["Y", 0.6828, 0.0684, 0.74], ["Y", 0.5945, 0.9363, 0.8718], ["O", 0.6173, 0.9754, 0.2494], ["O", 0.4973, 0.3245, 0.7966], ["Mg", 0.7166, 0.912, 0.3011], ["Mg", 0.6169, 0.8911, 0.542], ["Y", 0.6572, 0.633, 0.3438], ["O", 0.3006, 0.4955, 0.3365], ["Mg", 0.192, 0.0286, 0.757], ["O", 0.6067, 0.7055, 0.521], ["O", 0.7191, 0.8844, 0.6024], ["O", 0.9785, 0.9797, 0.4379], ["O", 0.2939, 0.0364, 0.8215], ["O", 0.1897, 0.2073, 0.7514], ["Mg", 0.9431, 0.7609, 0.2816], ["O", 0.5198, 0.9887, 0.8003], ["Y", 0.9102, 0.6122, 0.5318], ["Mg", 0.285, 0.7544, 0.4739], ["Y", 0.3575, 0.9024, 0.694], ["Mg", 0.9843, 0.6791, 0.3956], ["O", 0.5693, 0.9955, 0.669], ["Mg", 0.0573, 0.4562, 0.4368], ["O", 0.7283, 0.0561, 0.3445], ["Mg", 0.0146, 0.7889, 0.6569], ["Mg", 0.4118, 0.5356, 0.2754], ["O", 0.549, 0.7267, 0.299], ["Y", 0.0285, 0.3466, 0.5979], ["O", 0.3523, 0.7221, 0.6538], ["O", 0.6383, 0.8374, 0.7243], ["Mg", 0.5624, 0.8143, 0.6522], ["Mg", 0.9563, 0.1312, 0.4621], ["O", 0.627, 0.7833, 0.8422], ["O", 0.2342, 0.1938, 0.3543], ["O", 0.2351, 0.5165, 0.5733], ["O", 0.3568, 0.108, 0.707], ["Y", 0.2938, 0.8513, 0.8255], ["O", 0.7615, 0.9892, 0.484], ["O", 0.1348, 0.8674, 0.4042], ["O", 0.6117, 0.7619, 0.4028], ["O", 0.9592, 0.9311, 0.7912], ["Y", 0.8037, 0.7658, 0.8363], ["Y", 0.7155, 0.4566, 0.7733], ["Y", 0.7708, 0.7909, 0.4665], ["Y", 0.1095, 0.9324, 0.489], ["Mg", 0.095, 0.6712, 0.751], ["O", 0.8189, 0.0846, 0.8631], ["Y", 0.7424, 0.4129, 0.4194], ["O", 0.341, 0.0757, 0.4727], ["O", 0.9632, 0.4941, 0.38], ["Y", 0.0595, 0.9864, 0.3567], ["Mg", 0.9677, 0.6234, 0.8831], ["H", 0.6499, 0.0145, 0.216], ["H", 0.2532, 0.5771, 0.2177], ["H", 0.4622, 0.1425, 0.2226], ["H", 0.975, 0.5967, 0.2172], ["H", 0.5603, 0.1655, 0.9173], ["H", 0.0577, 0.8844, 0.8851], ["H", 0.6999, 0.4919, 0.8809], ["H", 0.2312, 0.1408, 0.8583]]}, "definitions": "The barrier for holes is the channel's valence edge less the insulator's, and that for electrons is the insulator's conduction edge less the channel's. By our own rule, the glass's valence edge passes over one filled level for every 20 anions, which in oxides usually puts it 0.2 to 0.7 eV under the highest, and with nitrogen can put it further. Its conduction edge passes over up to as many empty levels that are spread over fewer than ten atoms.", "run_times": ["r²SCAN and HSE06 on the channel in our DFT code, 2 runs (3 to 12 atoms): 24 to 45 s each on 16 vCPUs (AMD EPYC, Intel Xeon).", "melt, quench and vibrations of the glass with PET-MAD, 6 runs (108 atoms): 1,428 to 1,977 s each on 4 vCPUs (AMD EPYC).", "r²SCAN relaxation of the glass in our DFT code, 6 runs (108 atoms): 84 to 479 s each on 16 vCPUs (AMD EPYC, Intel Xeon).", "levels of the glass in our DFT code, once with HSE06 and twice with dielectric-dependent PBE0, 6 runs (108 atoms): 195 to 563 s each on 16 vCPUs (AMD EPYC, Intel Xeon).", "melt and quench of the film with PET-MAD, 16 runs (147 atoms): 1,345 to 2,905 s each on 4 vCPUs (AMD EPYC, Intel Xeon).", "relaxation of the sheet on the film with PET-MAD and D3, 16 runs (183 atoms): 555 to 850 s each on 4 vCPUs (AMD EPYC).", "r²SCAN+rVV10 relaxation of the stack in our DFT code, 16 runs (183 atoms): 96 to 164 s each on 16 vCPUs (AMD EPYC, Intel Xeon)."]}